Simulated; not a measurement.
{"formula": "LaCoRuSi2", "space_group": "I-4m2", "property": "orbital make-up of the electronic states", "method": {"name": "r²SCAN, with Löwdin's projections of the states", "program": "our DFT code", "known_error": "In our tests on 61 crystals, our DFT code and VASP agreed within 0.05 eV on a centre and 1 point on a share nine times in ten, but another choice of orbitals often changes a share by 10 to 60% of itself, and typically moves a centre by 0.1 eV, or by 0.3 for an early metal's d and 0.7 for a metal's p."}, "notes": ["Our DFT code projects the states on free atoms' orbitals, made orthogonal by Löwdin's method, and our own script averages over energy, so counts and shares are approximate.", "A shell's centre is the mean energy of the middle 80% of its filled states, over all its element's atoms, and its marks are the means around their 10% and 90% points. Its count includes its share of the bonds, so a formally empty shell has one too.", "Energies are from the Fermi level, and states are counted down to −12 eV, or −17 for La 5d and Si 3p. A shell may have gaps between its marks, so its centre is a mean and needn't be a level. Weight in a distant band can pull a mark far out, and the centre too.", "Densities of states are of both spins, and are converged to about 5%, except beside narrow peaks and in dips. Those at the Fermi level are averaged over about 0.1 eV, so beside a steep edge they take in its tail.", "The rest of the states lies in shells that aren't named, such as most elements' outer s, or in no orbital, as between the atoms. Most metals' empty p shells aren't projected on, so their neighbours' counts and shares take in part of that weight.", "The d shell of La is wide enough to take in part of the neighbours' states, so its weight in the filled states and at the Fermi level can be too high.", "The f shell of La is empty in the free atom, so its count is mixed in from other states, and its weight in the filled states and at the Fermi level depends much on the projection.", "The remaining notes are on the crystal's structure and ground state.", "r²SCAN puts the magnetic metals Cr, Fe and Co too low in energy beside many of their compounds, so one that has been made can seem unstable, most of all where that element is among its competing phases."], "structure": {"cell": {"a": 4.083, "c": 10.191}, "sites": [["La", "2a", 0, 0, 0], ["Co", "2c", 0, 0.5, 0.25], ["Ru", "2d", 0, 0.5, 0.75], ["Si", "4e", 0, 0, 0.3607]], "relaxed_in": "r²SCAN", "starting_structure": "a calculated one from the Open Quantum Materials Database"}, "values": {"filled_shells": {"La 5d": {"electrons_per_atom": 2.2, "centre_eV": -2.91, "lower_mark_eV": -8.0, "upper_mark_eV": -0.4}, "La 4f": {"electrons_per_atom": 0.2, "centre_eV": -2.07, "lower_mark_eV": -5.3, "upper_mark_eV": -0.3}, "Co 3d": {"electrons_per_atom": 8.0, "centre_eV": -1.8, "lower_mark_eV": -3.5, "upper_mark_eV": -0.9}, "Ru 4d": {"electrons_per_atom": 7.5, "centre_eV": -2.84, "lower_mark_eV": -5.3, "upper_mark_eV": -1.0}, "Si 3p": {"electrons_per_atom": 2.8, "centre_eV": -3.41, "lower_mark_eV": -6.0, "upper_mark_eV": -1.3}}, "states_at_the_fermi_level_per_eV_per_atom": 0.56, "mean_states_per_eV_per_atom_in_ranges_from_the_fermi_level": {"−1.5 to 0 eV": 0.86, "−0.3 to 0 eV": 0.47, "0 to 0.3 eV": 0.47, "0 to 1.5 eV": 0.63}, "shares_at_the_fermi_level_percent": {"La 5d": 29, "Co 3d": 21, "Si 3p": 20, "Ru 4d": 16, "La 4f": 3, "the rest": 12}, "states_at_the_fermi_level_per_eV_per_atom_of_its_element": {"La 5d": 0.83, "La 4f": 0.077, "Co 3d": 0.58, "Ru 4d": 0.44, "Si 3p": 0.28}}, "ground_state": {"method": "r²SCAN", "program": "our DFT code", "energy_above_hull_meV_per_atom": 13, "magnetic_order": "none"}, "notes_on_the_results": {"notes": ["Within 1.5 eV of the Fermi level the density of states, per eV and atom and averaged over about 0.1 eV, is highest (1.68) at −1.45 eV. It stays above half of that from −2.28 to −0.93 eV, which reaches beyond those 1.5 eV. Within 1.5 eV of the Fermi level it is lowest (0.35) at −0.35 eV."]}, "run_times": {"this_property": ["Our DFT code, r²SCAN single point with density of states (5 atoms, 9×9×9 k-mesh, 17×17×17 k-mesh for the density of states): 49 s on 4 vCPUs (AMD EPYC)."]}}